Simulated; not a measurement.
{"formula": "Cr3B7O13I", "space_group": "F-43c", "property": "magnetic ordering temperature, exchange couplings and magnons", "method": {"name": "r²SCAN+U (U = 1 eV on Cr) fit to collinear orders' energies, with a classical Monte Carlo", "program": "The DFT code and UppASD 6.0.2", "known_error": "On oxides and fluorides with a U it was mostly too low, and came within a quarter of the measured ordering temperature for 7 of 9 in our first test but only 1 of 11 in a second, where it gave 0.1 to 2 times the measured one, and it was far too high for a ferromagnetic iodide."}, "notes": ["These values belong to the calculated collinear order, which may well not be the real one, and another order would have others.", "The couplings are from the energies of collinear orders, with the relaxed crystal held. 12 runs were made, in cells of up to 96 atoms. The k-meshes have 18 to 27 points.", "The model leaves out anisotropy, which can hold a collinear order against a small gain.", "The Curie–Weiss temperature is much rougher than an ordering temperature, and can have the wrong sign where couplings compete.", "A coupling's neighbours are the number of such pairs that an atom of its first site has, on average.", "With the same couplings, quantum spins S would have mean-field and Curie–Weiss temperatures (S + 1)/S times as large as these classical ones.", "With a U the couplings and magnons may still be too strong. Classical spins order too low, which can hide that in the temperature.", "The values leave out spin–orbit coupling.", "The remaining notes are on the crystal's structure and ground state.", "In our tests on oxides, the gap in r²SCAN with a U missed measured ones by 0.5 eV on average, and was about as often too wide as too narrow.", "r²SCAN+U can choose the wrong magnetic order, or give one to a crystal that really has none."], "caution": "Some of these results are doubtful; see the notes after them.", "values": {"neel_temperature_K": null, "mean_field_temperature_K": null, "curie_weiss_temperature_K": -137, "model_keeps_the_order": false, "magnon_bandwidth_meV": null, "mean_spins_with_what_they_induce_μB": {"Cr": 4.0}, "chief_couplings": [{"pair": "Cr–Cr", "distance_Å": 4.31, "neighbours": 8, "spins": "half opposed", "J_meV": -0.7}, {"pair": "Cr–Cr", "distance_Å": 6.1, "neighbours": 2, "spins": "opposed", "J_meV": -15.3}, {"pair": "Cr–Cr", "distance_Å": 6.1, "neighbours": 4, "spins": "opposed", "J_meV": 0.18}, {"pair": "Cr–Cr", "distance_Å": 7.47, "neighbours": 8, "spins": "half opposed", "J_meV": 0.01}, {"pair": "Cr–Cr", "distance_Å": 7.47, "neighbours": 8, "spins": "half opposed", "J_meV": 0.0}, {"pair": "Cr–Cr", "distance_Å": 8.62, "neighbours": 8, "spins": "parallel", "J_meV": 0.02}]}, "structure": {"cell": {"a": 12.191}, "sites": [["Cr", "24c", 0, 0.25, 0.25], ["B", "24d", 0.25, 0, 0], ["B", "32e", 0.0798, 0.0798, 0.0798], ["O", "8a", 0, 0, 0], ["O", "96h", 0.0193, 0.0958, 0.6795], ["I", "8b", 0.25, 0.25, 0.25]], "relaxed_in": "r²SCAN+U (U = 1 eV on Cr)", "starting_structure": "a measured one from the Crystallography Open Database"}, "ground_state": {"method": "r²SCAN+U", "program": "dft", "energy_above_hull_meV_per_atom": 0, "magnetic_order": "antiferromagnetic"}, "notes_on_the_results": {"notes": ["They are fitted to E = −Σ J e·e over pairs of unit vectors, so a positive J favours parallel spins. There are 7 couplings, out to 8.6 Å, which take in those of longer bonds. Of the couplings, 1 is too small to tell from none, and taken as none. The fit misses the energies by 0.00 meV per spin, where those energies span 33 meV per spin.", "All of one atom's couplings add up to: Cr +30.0 meV. In such a sum each counts as positive where it favours this order. In the model, parallel spins lie 33 meV per spin above this order, with the structure held.", "Cooled in UppASD, the model ends in a spiral or canted state, 0.57 meV per spin below this order. That gain is 3.6% of the cooled state's energy. In that state the Cr–Cr pairs at 4.31 Å that are opposed in this order have a mean cosine of 0.00, and the Cr–Cr pairs at 6.10 Å that are opposed in this order have a mean cosine of +0.33.", "In a classical Monte Carlo (UppASD) the cooled state orders at 25 K, against 120 K in mean field. Since that state isn't the collinear order that was calculated, neither of its temperatures is given as a value.", "The remaining notes are on the crystal's structure and ground state.", "The lowest calculated mixture of competing phases rests on the fitted energy of Cr, with which that metal's compounds are usually off by 0.1 eV for each of its atoms, and seldom by over 0.3. Alloys and other metal-rich compounds of Cr are left out in r²SCAN+U, and one of them might lower the mixture."]}, "run_times": {"this_property": ["r²SCAN+U single point, 11 runs (spin-polarised): from 17 s (48 atoms, 3×3×3 k-mesh) to 97 s (96 atoms, 18 k-points) on 16 vCPUs (AMD EPYC), summing to 9.1 min.", "r²SCAN+U single point (48 atoms, 3×3×3 k-mesh, spin-polarised): 28 s on 4 vCPUs (AMD EPYC).", "UppASD, classical Heisenberg Monte Carlo temperature scan with the model's ground state (6 spins and 114 couplings per cell, supercells of some thousands of spins): 33 s on 16 vCPUs (AMD EPYC).", "Together these used 2.6 vCPU-hours."]}}